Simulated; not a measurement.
{"formula": "BaMg2(PO4)2", "space_group": "R-3", "property": "surface energy and band edges", "of": {"face": "(0 1 -1 2)", "termination": "O, with Mg at 0.28 Å, O at 0.53 Å and O at 0.85 Å beneath it as cut"}, "method": {"name": "r²SCAN on a slab, with HSE06 for the band edges that are marked so", "program": "dft", "known_error": "In our tests on ten faces, ionisation energies were on average 0.4 eV off in HSE06 and 0.8 in r²SCAN, and up to 1.1 and 1.7 too low (MgO), and seven faces' affinities 0.3 and 0.4 eV off on average, and up to 0.9 and 1.2; the surface energy is untested."}, "notes": ["The band edges are the crystal's own, and leave out the face's states in the gap.", "The cut breaks 10.1 Ba–O (2.87 to 3.15 Å) and 10.1 Mg–O (2.05 to 2.08 Å) bonds per nm², for the two new faces together.", "The slab is bare and stoichiometric. A learned potential (PET-OMat) chose its cut and starting positions, from which r²SCAN relaxed it, with its middle held. A reconstruction may have been missed.", "The remaining notes are on the crystal's structure and ground state.", "The gap in r²SCAN is typically 20 to 30% too narrow, by our tests."], "caution": "Some of these results are doubtful; see the notes after them.", "values": {"surface_energy_J_per_m2": 0.83, "ionisation_energy_eV": 6.6, "electron_affinity_eV": 0.19, "ionisation_energy_hse06_eV": 7.43, "electron_affinity_hse06_eV": -0.04, "gap_at_face_eV": 4.99, "filled_surface_states_above_valence_top_eV": 0.39, "empty_surface_states_below_conduction_bottom_eV": 1.02, "tensile_surface_stress_averaged_over_directions_N_per_m": 1.2, "outer_atoms_move_out_from_slab_middle_A": {"O": 0.04}}, "structure": {"cell": {"a": 4.85, "c": 23.14}, "sites": [["Ba", "3a", 0, 0, 0], ["Mg", "6c", 0, 0, 0.1704], ["P", "6c", 0, 0, 0.4267], ["O", "6c", 0, 0, 0.3613], ["O", "18f", 0.0117, 0.3087, 0.551]], "relaxed_in": "r²SCAN", "starting_structure": "a calculated one from the Open Quantum Materials Database", "slab": {"atoms": 65, "thickness_A": 19.7, "surface_cell": {"a": 4.85, "b": 8.21, "gamma": 90.0}}}, "ground_state": {"method": "r²SCAN", "program": "dft", "energy_above_hull_meV_per_atom": 0, "magnetic_order": "none"}, "notes_on_the_results": {"notes": ["The lowest of the face's empty states lies only 1.22 eV under the vacuum level, and so may reach well outside the face.", "The gap is wider than any in our tests, so the band edges may be off by more than in those."]}, "run_times": {"this_property": ["The learned potential PET-OMat, first guess at the structure, which DFT may not use (13 atoms): 10 s on 4 vCPUs (Intel Xeon).", "The learned potential PET-OMat, screening and relaxations of candidate slabs, 3 runs (at most 128 atoms): from 74 s (1 face) to 5.7 min (13 faces) on 16 vCPUs, summing to 8.7 min.", "r²SCAN relaxation in a fixed cell, 6 runs (8 k-points, cell with vacuum): from 21 s (39 atoms, 5 steps) to 48 s (52 atoms, 5 steps) on 16 vCPUs (Intel Xeon), summing to 3.7 min.", "r²SCAN single point, 9 runs: from 8 s (26 atoms, 60 k-points) to 39 s (65 atoms, 15 k-points, cell with vacuum) on 16 vCPUs (Intel Xeon), summing to 3.5 min.", "r²SCAN single point, 3 runs: from 10 s (13 atoms, 80 k-points) to 28 s (39 atoms, 6 k-points, cell with vacuum) on 4 vCPUs (Intel Xeon), summing to 49 s.", "r²SCAN single point with band energies, 3 runs (cell with vacuum): from 57 s (78 atoms, 10 k-points, bands at 22 k-points) to 93 s (78 atoms, 15 k-points, bands at 29 k-points) on 16 vCPUs (Intel Xeon), summing to 3.5 min.", "r²SCAN single point with band energies, 2 runs (13 atoms, bands at 1 k-point): 5 s (32 k-points) and 5 s (49 k-points) on 4 vCPUs (Intel Xeon).", "HSE06 single point (13 atoms, 32 k-points): 5 s on 16 vCPUs (AMD EPYC).", "HSE06 single point, 3 runs (6 k-points, cell with vacuum): from 56 s to 1.8 min (both of those: 52 atoms) on 16 vCPUs (Intel Xeon), summing to 4.0 min.", "Together these used 6.3 vCPU-hours.", "These runs were for 3 cuts of its faces together."]}}